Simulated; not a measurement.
{"formula": "AlMo4S8", "space_group": "R3m", "property": "relaxed structure and formation energy", "method": {"name": "r²SCAN", "program": "dft", "known_error": "On compounds other than oxides and halides in our tests, it missed measured formation enthalpies by 0.06 eV per atom and volumes by 1.6% on average. Its competing phases and elements may have used any of our builds. Put on one zero, their energies agreed within 0.13 meV per atom in nine of ten, but about one magnetic run in fifty ended in another state."}, "notes": ["A learned potential took the relaxation's first steps, and DFT finished it. No distortion of lower symmetry was looked for, except any that an order of spins or orbitals brings, so the crystal may be unstable against one.", "The hull is built from a list of measured and predicted phases of these elements, in the same method. Most of those were relaxed by a learned potential and then loosely by DFT, which in a few left the potential's cell as it was.", "In our tests the cohesive energies of 22 transition metals missed by 0.4 eV per atom on average, and a compound carries its elements' errors in proportion.", "A label such as Mo1 counts that element's sites, in the structure's order.", "The formation energy is relative to fcc Al, bcc Mo and orthorhombic S₈.", "r²SCAN can choose the wrong magnetic order, or give one to a crystal that really has none."], "caution": "Some of these results are doubtful; see the notes after them.", "values": {"formation_energy_eV_per_atom": -1.0, "energy_above_hull_meV_per_atom": 0, "cohesive_energy_eV_per_atom": 4.83, "band_gap_eV": 0.32, "gap_is_direct": false, "least_direct_gap_eV": 0.43, "density_g_per_cm3": 4.73, "volume_Å3_per_atom": 18.02, "magnetic_order": "ferromagnetic", "kind_of_order_is_decided_in_this_method": false, "net_moment_μB_per_formula_unit": 1.0, "dimensions_of_bonding": 3, "is_polar": true, "nearest_neighbours_Å": {"Al–S": 2.27, "Mo–S": 2.33}, "neighbours": {"Al": "4 S at 2.27 Å [AlS₄ tetrahedron]", "Mo1": "6 S (3 at 2.35 and 3 at 2.64 Å) and 3 Mo at 2.76 Å [MoS₆ octahedron, uneven bonds, angles 75 to 106°]", "Mo2": "6 S at 2.33 to 2.63 Å and 3 Mo (1 at 2.76 and 2 at 2.87 Å) [MoS₆ octahedron, uneven bonds, angles 75 to 106°]", "S1 and S3": "1 Al at 2.27 Å and 3 Mo at 2.61 to 2.64 Å", "S2 and S4": "3 Mo at 2.33 to 2.35 Å"}, "lowest_mixture_of_other_formulas": [{"formula": "MoS2", "space_group": "P6_3/mmc", "share_of_atoms": 0.785, "formation_energy_eV_per_atom": -0.977, "structure_is_from": "the Materials Project"}, {"formula": "Al2S3", "space_group": "I4_1/amd", "share_of_atoms": 0.154, "formation_energy_eV_per_atom": -1.244, "structure_is_from": "the Materials Project"}, {"formula": "Mo3Al", "space_group": "Pm-3n", "share_of_atoms": 0.061, "formation_energy_eV_per_atom": -0.257, "structure_is_from": "the Materials Project"}], "energy_above_that_mixture_meV_per_atom": -26}, "measured": ["Measured at an unlisted temperature: a = 6.889 Å and c = 16.731 Å (François et al., Zeitschrift für Kristallographie 200, 47, 1992; COD 8104195). The relaxed volume is 2.2% larger. In the measured cell, the relaxed fractional coordinates put every atom within 0.11 Å of its measured place. One Mo atom's 3 nearest Mo in the measured crystal lie at a mean of 2.84 Å, and in the relaxed one the same atoms lie at a mean of 2.76 Å. Either the calculation or the measurement may be at fault, since published coordinates are often much less sure than the cell.", "Measured: volume 17.63 Å³/atom (diffraction)."], "structure": {"cell": {"a": 6.96, "c": 16.756}, "sites": [["Al", "3a", 0, 0, 0], ["Mo", "3a", 0, 0, 0.403], ["Mo", "9b", 0.1959, 0.8041, 0.2011], ["S", "3a", 0, 0, 0.1354], ["S", "3a", 0, 0, 0.6322], ["S", "9b", 0.179, 0.821, 0.9575], ["S", "9b", 0.1793, 0.8207, 0.4582]], "relaxed_in": "r²SCAN", "before_relaxation": {"source": "a measured one from the Crystallography Open Database", "space_group": "R3m", "cell": {"a": 6.889, "c": 16.731}, "sites": [["Al", "3a", 0, 0, 0], ["Mo", "3a", 0, 0, 0.399], ["Mo", "9b", 0.195, 0.805, 0.204], ["S", "3a", 0, 0, 0.136], ["S", "3a", 0, 0, 0.636], ["S", "9b", 0.1793, 0.8207, 0.9647], ["S", "9b", 0.181, 0.819, 0.459]]}}, "notes_on_the_results": {"notes": ["Through its 4 S, Al shares corners with 12 Mo. Through its 6 S, each Mo shares edges with 6 Mo, and corners with 3 Al.", "Another structure of this formula, a measured one (COD 8104190) in space group F-43m, is level with the crystal, and has nearly the same volume.", "The magnetic order is undecided, since the lowest states are too close to rank with confidence.", "The gap depends on the order: in r²SCAN and on the same k-points, another state, with opposed spins and no net moment, has a gap that is 0.11 eV wider.", "The band gap is indirect, from the zone-boundary point k = (0, 0.5, 1) to Γ. Both edges of the gap belong to the minority spin. The least direct gap within one spin lies at a point near k = (0.35, 0.3, 0.5). Here k is in the reciprocal axes of the conventional cell.", "In r²SCAN, a gap as narrow as this crystal's is often half the real one, or less."]}, "run_times": {"relaxation_and_ground_state": ["The learned potential PET-MAD, first guess at the structure, which DFT may not use (13 atoms): 11 s on 4 vCPUs (AMD EPYC).", "r²SCAN single point, 9 runs: from 5 s (13 atoms, 4×4×4 k-mesh, light settings) to 24 s (13 atoms, 6×6×6 k-mesh, spin-polarised) on 4 vCPUs (AMD EPYC), summing to 2.1 min.", "r²SCAN single point, 4 runs (26 atoms, spin-polarised): from 8 s (32 k-points, light settings) to 24 s (108 k-points) on 16 vCPUs, summing to 56 s.", "r²SCAN relaxation, 3 runs (13 atoms, spin-polarised): from 11 s (6×6×6 k-mesh, 2 steps) to 21 s (108 k-points, 9 steps) on 16 vCPUs (AMD EPYC), summing to 47 s.", "r²SCAN single point with band energies, 2 runs (13 atoms, 6×6×6 k-mesh, spin-polarised): 14 s (bands at 16 k-points) and 19 s (bands at 65 k-points) on 16 vCPUs.", "Together these used 45 vCPU-minutes."]}}